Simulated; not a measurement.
{"formula": "Ca2MnH6", "space_group": "Fm-3m", "property": "electric field gradients and quadrupole couplings", "method": {"name": "r²SCAN", "program": "dft", "known_error": "In our tests on 74 crystals, none a known magnet or with a U, 83 quadrupole couplings lay typically 10% from the measured ones, but small ones can be far off, and in four salts with nearly degenerate d orbitals Fe's Mössbauer splittings were mostly 1.6 to 3 times too large."}, "notes": ["The gradients are for atoms at rest. Vzz is the tensor's principal value of largest size. A coupling is the size of eQVzz/h, for the isotope's tabulated quadrupole moment Q (Stone, IAEA, INDC(NDS)-0833, 2021).", "Our tests had no ²H.", "The remaining notes are on the crystal's structure and ground state.", "r²SCAN can choose the wrong magnetic order, or give one to a crystal that really has none."], "caution": "The crystal's structure or ground state is in some doubt; see the notes after the results.", "structure": {"cell": {"a": 7.077}, "sites": [["Ca", "8c", 0.25, 0.25, 0.25], ["Mn", "4a", 0, 0, 0], ["H", "24e", 0.2331, 0, 0]], "relaxed_in": "r²SCAN", "starting_structure": "a calculated one, made by putting other elements into a structure from the Materials Project or the Crystallography Open Database and relaxing it with the learned potential PET-OMat"}, "values": {"sites": {"Ca": {"Vzz_1e21_V_per_m2": 0.83, "asymmetry": 0.0, "isotope": "43Ca", "quadrupole_coupling_size_MHz": 0.814, "highest_NQR_line_MHz": 0.175}, "Mn": {"Vzz_1e21_V_per_m2": -11.5, "asymmetry": 0.0, "isotope": "55Mn", "quadrupole_coupling_size_MHz": 92.1, "highest_NQR_line_MHz": 27.6}, "H": {"Vzz_1e21_V_per_m2": 0.72, "asymmetry": 0.0, "Vzz_axis": "along ⟨100⟩ (towards a neighbouring Mn)", "isotope": "2H", "quadrupole_coupling_size_MHz": 0.05, "highest_NQR_line_MHz": 0.037}}}, "ground_state": {"method": "r²SCAN", "program": "dft", "energy_above_hull_meV_per_atom": 0, "magnetic_order": "antiferromagnetic"}, "notes_on_the_results": {"notes": ["Among the atoms of H, Vzz lies along 3 different directions.", "The gradients are those of the magnetic state, whose order, uneven filling of the orbitals or slight distortion can give a site a gradient or an asymmetry that the structure's symmetry forbids. Where it makes a site's atoms differ, the largest is given. Vzz runs from +0.69 to +0.72 at H. An NQR line leaves out the hyperfine field of that order, which would split it.", "The remaining notes are on the crystal's structure and ground state.", "In its magnetic order, a distortion strains the crystal by up to 2.1% and shifts atoms by up to 0.04 Å, which is averaged out in the structure that is given.", "Without a U, the gap in r²SCAN of a compound with moments on an open d shell can be several times too narrow."]}, "run_times": {"this_property": ["r²SCAN single point with electric field gradients (18 atoms, 216 k-points, spin-polarised): 24 s on 4 vCPUs (Intel Xeon)."]}}